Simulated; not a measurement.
{"formula": "Cu2SiSeS2", "space_group": "Imm2", "property": "point defect", "of": {"defect": "Se vacancy"}, "method": {"name": "HSE06 supercell at one k-point, with the atoms held where r²SCAN left them after a search in PBEsol, and corrected for its size", "program": "VASP 6.6.1, with our DFT code for the band gap and the permittivities, and pydefect 0.10.1 for the correction", "known_error": "Seven anion vacancies' levels were 0.5 eV from measured ones on average."}, "notes": ["Charges from +2 to −2 were calculated, in a supercell of 54 atoms whose images lie 11.1 Å apart. There, at one mean-value k-point, away from Γ, VASP relaxed 13 defect structures with PBEsol, and then, with r²SCAN, the best at each charge that the defect held. A relaxation stops, often at its first step in the second functional, once it is predicted to gain under 4 meV more in the first or 8 meV in the second, and that gain is counted. One that runs out of steps may have up to 50 meV left. The size correction (after Kumagai and Oba) uses a static permittivity of 9.8 to 12.5 by axis.", "The remaining notes are on the crystal's structure and ground state.", "r²SCAN puts Cu's and Ag's filled d levels too high, so such a compound's gap is typically 0.6 to 1.1 eV too narrow, and can close."], "caution": "Some of these results are doubtful; see the notes after them.", "structure": {"cell": {"a": 3.745, "b": 11.056, "c": 5.371}, "sites": [["Cu", "4d", 0, 0.3252, 0], ["Si", "2a", 0, 0, 0.0602], ["Se", "2b", 0, 0.5, 0.2856], ["S", "4d", 0, 0.1631, 0.2632]], "relaxed_in": "r²SCAN", "starting_structure": "a calculated one, made by putting other elements into a structure from the Materials Project or the Crystallography Open Database and relaxing it with the learned potential PET-OMat"}, "values": {"host_band_gap_eV": 1.26, "further_charges_may_be_stable": true}, "ground_state": {"method": "r²SCAN", "program": "our DFT code", "energy_above_hull_meV_per_atom": 5, "magnetic_order": "none"}, "notes_on_the_results": {"notes": ["VASP then ran HSE06 on three of the defect's structures and on the perfect cell, with the atoms held. Those are the states that were stable in r²SCAN or might become so, and the hybrid hasn't tested any other charge. The valence-band top is the perfect cell's highest level, moved by r²SCAN's step from its k-point to the true top, and the gap of 1.3 eV is HSE06's by our DFT code.", "A carrier is widely spread in the hybrid. In so small a cell its exchange with itself and the size correction then make its level too deep, so that isn't settled. In our tests such acceptors came out 0.15 to 0.35 eV deeper than measured.", "As the Fermi level rises through the gap, the defect's charge goes from 0 to −1, then −2. (0/−1) isn't settled, and came out 0.18 eV above the valence-band top and 1.08 eV below the conduction-band bottom. (−1/−2) isn't settled, and came out 0.74 eV above the valence-band top and 0.52 eV below the conduction-band bottom. No positive state was found to be stable in the gap.", "Counting from the valence-band top, the study from r²SCAN's energies, in the same gap, has (0/−1) not settled; (−1/−2) at 0.32 eV.", "At a charge of 0, one Cu atom nearby moves 2.5 Å, into the empty site, and then has 2 Si at 2.29 Å and 1 Cu at 2.61 Å. At a charge of −1, with one unpaired electron and 35% of the atoms' spin on one Cu and two Si, one Cu atom nearby moves 2.5 Å, into the empty site, and then has 2 Si at 2.26 Å and 1 Cu at 2.63 Å. At a charge of −2, one Cu atom nearby moves 2.5 Å, into the empty site, and then has 2 Si at 2.22 Å and 1 Cu at 2.64 Å.", "At a charge of 0, HSE06 leaves a force of 0.9 eV/Å, net of any in the perfect cell, on an atom, so that state might gain up to some tenths of an eV by relaxing. At a charge of 0 and −1 a carrier has a wide orbital, which in so small a cell gains up to 0.13 eV too much by exchange with itself, so it may be bound that much less.", "At a charge of 0, −1 and −2 it has in effect become Cu on Se's site beside a vacancy of Cu. No barrier to that change was calculated, so a plain vacancy may persist, with other levels. Only the nearest neighbours are listed, so longer bonds may be left out.", "The study in r²SCAN has these doubts, which the hybrid hasn't tested. With the Fermi level at the valence-band top, S on Se's site and a distant vacancy of S together cost 1.5 eV less, so there this vacancy may turn into such a pair.", "Another form of this crystal is 5 meV per atom lower, so this one may be unstable to a distortion that this supercell can't hold."]}, "run_times": {"this_property": ["Our DFT code, r²SCAN single point (6 atoms, 72 k-points): 6 s on 4 vCPUs (Intel Xeon 6975P-C).", "Our DFT code, HSE06 single point with band energies (6 atoms, 135 k-points, bands at 1 k-point): 36 s on 16 vCPUs (AMD EPYC).", "Our DFT code, r²SCAN single point with band energies (6 atoms, 243 k-points, bands at 4 k-points): 10 s on 4 vCPUs (AMD EPYC).", "Our DFT code, r²SCAN DFPT Γ-point phonons, permittivity and Born charges with their ground state (6 atoms, 320 k-points, further k-points of its own for the field's response): 2.4 min on 4 vCPUs (Intel Xeon 6975P-C).", "pydefect, finite-size charge corrections, 13 runs: 2 to 3 s each on 4 vCPUs, summing to 29 s.", "Its runs, timed or not, include those on the perfect crystal, and the semilocal search for the defect's structures."]}}